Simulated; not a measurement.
{"step": "CH3NCH* → CH3NC* + H*", "face": "β-Mo₂N(001)", "about": "Part of a network of reactions for the thermal atomic layer deposition of Mo2N on itself. The slab was cut from the crystal at rev-vdW-DF2's lattice (a = 4.244, c = 7.987 Å), and is 10.3 Å thick, with its lowest 67% of atoms held and Mo and N outermost. In rev-vdW-DF2 it had the lowest surface energy of 12 endings with the film's own formula, of 8 low-index faces that aren't polar, each in its smallest cell. In rev-vdW-DF2's tests of this slab with Cl, CO and an adatom, a finer k-mesh than the energies' moved an energy of adsorption by up to 0.03 eV (1.3%), a wider cell (where the site was the same) by 0.01 eV (0.4%), and more held layers by 0.01 eV (0.6%), where the percentages are of those energies' mean size. In rev-vdW-DF2 3.5% of the bulk crystal's phonon modes are imaginary, down to 125i cm⁻¹, so it may distort, though this slab didn't. By that functional's static energies this ending would take up more N wherever the film is stable, so a lone fragment here binds to a face that would probably be partly covered. Vibrations are taken on a rigid slab, so by the reduced mass the stretch of a bond to one of its N, other than H's, can be a quarter or more too low. The film is taken to be this form of the crystal, though it may grow in another, or be amorphous.", "method": "Plane-wave PAW DFT in our DFT code. rev-vdW-DF2 made the structures and vibrations, from starts that learned potentials proposed, and r²SCAN+rVV10, optB88-vdW and RPBE are single points on those structures. optB88-vdW is close kin to rev-vdW-DF2, so their agreement shows little, and RPBE has no dispersion, so it binds large fragments too weakly. A star marks what is adsorbed. Each fragment is alone in its cell on a clean face, where a film that grows is crowded and rough. Energies are electronic, with no zero-point energy unless they say so. The slab is Mo72N36, with its lowest 72 atoms held, in a cell of 1.08 nm² by 27.5 Å, with a dipole correction. Its k-mesh is 2×2 shifted for structures and 3×3 shifted for energies, which are extrapolated from a Gaussian smearing of 0.2 eV. Each energy had a search for lower electronic states. rev-vdW-DF2's also tested for a magnet, and the other methods have spin only where it found one. Wavenumbers are with the slab held still, so by the reduced mass the stretch of a bond to one of its atoms is too low, by up to about half where that atom is much the lighter. Reactants and products are each at their lowest found, and apart, from runs that aren't among those timed here. Atoms count as bonded within 1.22 times the sum of their covalent radii plus 0.1 Å, and hollows of different stacking aren't told apart.", "search": "The learned potential PET-MAD began 18 scans and 40 guesses with the bonds half made, and refined the lowest, which it also tried at 24 other places. Another learned potential climbed from 32 copies of the lowest tops. DFT tried 2 of the lowest paths, and a lower one may exist. Moves between sites and conformers are taken to be faster than the step. One calculator jumped between all these structures, which is the likely cause of any warning on its trajectory's energy.", "known_errors": ["Against 15 barriers of small molecules on Ru, Rh, Ir and NiAl, derived from measurements (three are those of functionals that match molecular beams, one of them RPBE), the mean absolute error was 0.41 eV (46% of the mean size) in rev-vdW-DF2, 0.50 (55%) in r²SCAN+rVV10, 0.35 (39%) in optB88-vdW and 0.16 (18%) in RPBE. On average rev-vdW-DF2 put the 7 from the gas 0.56 eV (77%) too low, the 5 splittings on the surface 0.29 eV (31%) too low and the 3 recombinations 0.28 eV (22%) too high. In rev-vdW-DF2, 29 differences between them of over 0.2 eV (0.87 on average) were 58% off, and 86% had the right sign. So rev-vdW-DF2 missed our pass mark (0.2 eV and 25%, with differences under 50% off and 85% right in sign). RPBE met it. Trends between faces are barely tested. No measured case had a halogen, a precursor or a large ligand, or was on Mo or a silicide.", "A random 162 steps were searched again on PET-MAD alone, about three times as hard and from another seed. In rev-vdW-DF2 its top was over 0.1 eV lower (about 14% of a typical barrier) in 24, and that much higher in 11. Only 10 of the lower ones were converged saddles that lead to the products, and those were at most 0.5 eV lower.", "As a test of the program alone, VASP made r²SCAN+rVV10 single points on the same structures for 1099 steps of smaller fragments without spin. Its barriers differed from our DFT code's by a mean 0.004 eV (0.6% of their mean size), and by at most 0.03."], "outcome": "The top is a saddle that was converged on DFT's forces, with a negative curvature along its mode. DFT relaxations from its two sides gave the structures before and after it. Those could stop at 0.05 eV/Å, so either may be a shelf and no true minimum.", "top_above_the_reactants_eV": {"rev-vdW-DF2": 0.5, "r²SCAN+rVV10": 0.52, "optB88-vdW": 0.57, "RPBE": 0.49, "range": "0.08 eV, 15% of their mean size (0.07 eV without RPBE)"}, "reaction_energy_eV": {"rev-vdW-DF2": 0.0, "r²SCAN+rVV10": 0.07, "optB88-vdW": 0.11, "RPBE": 0.01, "range": "0.11 eV, of values near zero (0.11 eV without RPBE)", "signs": "too near zero to tell"}, "rates": {"about": "By transition-state theory, at kT/h over the highest in free energy of the top and the two sides, with no tunnelling, diffusion or count of equivalent paths. Where two fragments meet, a constant is per site, and is to be multiplied by both coverages. The adsorbate's atoms vibrate harmonically on a rigid slab, with imaginary modes and those under 50 cm⁻¹ raised to that, which understates the entropy of what is loosely bound.", "°C": [200, 300, 400], "forward": {"rev-vdW-DF2_zero_point_change_to_the_top_eV": -0.12, "rev-vdW-DF2_prefactor_over_the_top_at_300_°C_per_s": "1.3e+13", "log10_rate_constant_per_s": {"rev-vdW-DF2": [9.0, 9.8, 10.3], "r²SCAN+rVV10": [8.8, 9.6, 10.2], "optB88-vdW": [8.2, 9.1, 9.8], "RPBE": [9.1, 9.8, 10.4], "range": [0.9, 0.7, 0.6], "range_without_RPBE": [0.8, 0.7, 0.5]}}, "backward": {"rev-vdW-DF2_zero_point_change_to_the_top_eV": 0.03, "rev-vdW-DF2_prefactor_over_the_top_at_300_°C_per_s": "5.3e+12", "log10_rate_constant_per_s": {"rev-vdW-DF2": [7.0, 8.0, 8.7], "r²SCAN+rVV10": [7.5, 8.4, 9.1], "optB88-vdW": [7.4, 8.4, 9.0], "RPBE": [7.2, 8.2, 8.9], "range": [0.5, 0.4, 0.4], "range_without_RPBE": [0.5, 0.4, 0.4]}}}, "in_rev-vdW-DF2": {"apart": {"CH3NCH*": "C to 2 Mo; N to 2 Mo", "CH3NC*": "C to 4 Mo; N to 2 Mo", "H*": "H to 4 Mo"}, "along_the_path": {"before": {"eV_against_the_top_on_the_structures_mesh": -0.5, "parting_C1–H2_Å": 1.11, "bonded": "C to 2 Mo; N to 2 Mo"}, "top": {"eV_against_the_top_on_the_structures_mesh": 0.0, "parting_C1–H2_Å": 1.54, "bonded": "C to 4 Mo; H to 1 Mo; N to 2 Mo"}, "after": {"eV_against_the_top_on_the_structures_mesh": -0.39, "parting_C1–H2_Å": 2.49, "bonded": "C to 5 Mo; H to 1 Mo; N to 2 Mo"}}, "at_the_top": {"bonds_to_the_slab_Å": {"C1–Mo(s)": [2.12, 2.13, 2.38, 2.48], "H2–Mo(s)": [1.8], "N3–Mo(s)": [2.17, 2.27]}, "own_bonds_Å": {"C1–N3": 1.37, "N3–C4": 1.46, "C4–H5": 1.1, "C4–H6": 1.1, "C4–H7": 1.1}, "bader_charge_e": -1.12, "bader_charges_e": {"C1": -0.2, "H2": -0.16, "N3": -1.16, "C4": 0.35, "H5": 0.02, "H6": 0.02, "H7": 0.01}, "work_function_eV": {"clean": 4.15, "with_it": 3.93}, "d_band_centre_of_the_bonded_atoms_when_clean_eV": -0.3, "largest_move_of_a_slab_atom_Å": 0.17, "wavenumbers_cm-1": "752i 107 140 205 290 301 334 453 592 803 933 1082 1115 1262 1394 1429 1431 1576 2901 2962 3027", "structure_Å": "C1 0.00 0.00 0.80; H2 0.91 1.04 1.47; N3 -1.21 -0.01 1.44; C4 -1.36 -0.07 2.89; H5 -2.43 -0.06 3.14; H6 -0.87 0.81 3.35; H7 -0.89 -0.98 3.29; Mo(s) -1.74 -1.42 -0.26; Mo(s) 1.20 1.40 -0.27; Mo(s) -1.72 1.32 -0.20; Mo(s) 1.13 -1.46 -0.25"}}, "run_times": ["a search for a fragment's poses with the learned potential PET-MAD (115 atoms): 724 s on 16 vCPUs (Intel Xeon).", "a search for a step's saddles with the learned potential PET-MAD (115 atoms): 939 s on 16 vCPUs (AMD EPYC).", "rev-vdW-DF2 search for a saddle and its ends in our DFT code, with the learned potential PET-MAD choosing the steps (115 atoms): 2,377 s on 16 vCPUs (Intel Xeon).", "rev-vdW-DF2 relaxation of a slab in our DFT code (108 atoms): 56 s on 16 vCPUs (AMD EPYC).", "rev-vdW-DF2 single point on a slab in our DFT code, with a search for lower electronic states, 3 runs (108 to 115 atoms): 31 to 1,487 s each on 16 vCPUs (AMD EPYC, Intel Xeon).", "r²SCAN+rVV10 single point on a slab in our DFT code, with a search for lower electronic states, 2 runs (108 to 115 atoms): 227 to 730 s each on 16 vCPUs (AMD EPYC, Intel Xeon).", "optB88-vdW single point on a slab in our DFT code, with a search for lower electronic states, 2 runs (108 to 115 atoms): 95 to 223 s each on 16 vCPUs (Intel Xeon).", "RPBE single point on a slab in our DFT code, with a search for lower electronic states, 2 runs (108 to 115 atoms): 66 to 122 s each on 16 vCPUs (AMD EPYC, Intel Xeon).", "searches for saddles and their ends with a learned potential, and not DFT (115 atoms): 20 s on one shared H100.", "rev-vdW-DF2 force constants of an adsorbate by finite differences in our DFT code, 2 runs (115 atoms): 727 to 1,285 s each on 16 vCPUs (Intel Xeon)."]}